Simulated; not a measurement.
{"formula": "TiAg4", "space_group": "I4/m", "property": "relaxed structure and formation energy", "method": {"name": "r²SCAN", "program": "dft", "known_error": "On alloys and other crystals with few anions or none in our tests, it missed measured formation enthalpies by 0.05 eV per atom and volumes by 1.5% on average. Its competing phases and elements may have used any of our builds. Put on one zero, their energies agreed within 0.13 meV per atom in nine of ten, but about one magnetic run in fifty ended in another state."}, "notes": ["A learned potential took the relaxation's first steps, and DFT finished it. No distortion of lower symmetry was looked for, except any that an order of spins or orbitals brings, so the crystal may be unstable against one.", "The hull is built from a list of measured and predicted phases of these elements, in the same method. Most of those were relaxed by a learned potential and then loosely by DFT, which in a few left the potential's cell as it was.", "In our tests the cohesive energies of 22 transition metals missed by 0.4 eV per atom on average, and a compound carries its elements' errors in proportion.", "The states at the Fermi level are averaged over about 0.1 eV.", "The formation energy is relative to ω-Ti (lower in r²SCAN than its usual form) and fcc Ag.", "r²SCAN can give a metal moments that are too large, or that the real one lacks, and can choose the wrong order."], "caution": "Some of these results are doubtful; see the notes after them.", "values": {"formation_energy_eV_per_atom": 0.05, "energy_above_hull_meV_per_atom": 72, "cohesive_energy_eV_per_atom": 3.18, "band_gap_eV": 0.0, "states_at_fermi_level_per_eV_per_atom": 0.3, "unenhanced_sommerfeld_coefficient_mJ_per_K2_per_mol_of_atoms": 0.71, "density_g_per_cm3": 9.36, "volume_Å3_per_atom": 17.0, "magnetic_order": "antiferromagnetic", "kind_of_order_is_decided_in_this_method": true, "net_moment_μB_per_formula_unit": 0.0, "dimensions_of_bonding": 3, "is_polar": false, "nearest_neighbours_Å": {"Ag–Ag": 2.85, "Ti–Ag": 2.87}, "neighbours": {"Ti": "12 Ag (8 at 2.87 and 4 at 2.90 Å) [cuboctahedron]", "Ag": "9 Ag at 2.85 to 2.94 Å and 3 Ti (2 at 2.87 and 1 at 2.90 Å) [cuboctahedron]"}, "lowest_mixture_of_other_formulas": [{"formula": "Ag", "share_of_atoms": 0.6}, {"formula": "TiAg", "space_group": "P4/nmm", "share_of_atoms": 0.4, "formation_energy_eV_per_atom": -0.054, "structure_is_from": "the Materials Project"}], "energy_above_that_mixture_meV_per_atom": 72}, "structure": {"cell": {"a": 6.495, "c": 4.03}, "sites": [["Ti", "2a", 0, 0, 0], ["Ag", "8h", 0.2021, 0.3973, 0]], "relaxed_in": "r²SCAN", "before_relaxation": {"source": "a calculated one from the Open Quantum Materials Database", "space_group": "I4/m", "cell": {"a": 6.511, "c": 4.033}, "sites": [["Ti", "2a", 0, 0, 0], ["Ag", "8h", 0.2034, 0.398, 0]]}}, "notes_on_the_results": {"notes": ["Learned potentials relaxed some other structures of this formula and put them higher, and DFT didn't calculate them, so one may still be lower. The nearest is in space group Pnma, and is estimated to lie about 10 meV per atom higher.", "The relaxed crystal is itself among the listed phases, one built by analogy with a form of TiAu₄."]}, "run_times": {"relaxation_and_ground_state": ["The learned potential PET-MAD, first guess at the structure, which DFT may not use (5 atoms): 9 s on 4 vCPUs (AMD EPYC).", "r²SCAN single point, 9 runs: from 7 s (5 atoms, 500 k-points, light settings) to 27 s (5 atoms, 1,215 k-points, spin-polarised) on 4 vCPUs, summing to 2.4 min.", "r²SCAN single point, 5 runs (spin-polarised): from 10 s (10 atoms, 504 k-points) to 20 s (20 atoms, 180 k-points, light settings) on 16 vCPUs (AMD EPYC), summing to 75 s.", "r²SCAN relaxation, 3 runs (spin-polarised, 5 steps): from 10 s (5 atoms, 500 k-points) to 12 s (10 atoms, 216 k-points) on 16 vCPUs (AMD EPYC), summing to 33 s.", "r²SCAN single point with band energies (10 atoms, 504 k-points, bands at 189 k-points, spin-polarised): 20 s on 16 vCPUs (AMD EPYC).", "Together these used 44 vCPU-minutes."]}}